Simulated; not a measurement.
{"formula": "V3Te2Se4", "space_group": "P3m1", "property": "magnetic moments under pressure", "method": {"name": "r²SCAN+rVV10, from cells of slightly less and more volume with the shape and atoms relaxed, at 0 K", "program": "dft", "known_error": "In our tests of r²SCAN on three strongly magnetic metals, the net moment's fall with pressure was within 12% of the measured one in two of them, but three times too small in YFe₂, and in 29 crystals whose d ln m/d ln V was 1 or more, another meta-GGA found no magnetic order in half, and typically differed by a factor of two in the rest."}, "notes": ["Its molecules, chains or layers are only weakly bound to one another, so the modulus, and any slope per GPa, is rough.", "The values leave out spin–orbit coupling.", "The remaining notes are on the crystal's structure and ground state.", "Without a U, r²SCAN+rVV10 can turn an insulating sulfide or selenide with moments into a metal, as r²SCAN did GaV₄S₈ in our tests, though most such metals had no gap in HSE06 either.", "r²SCAN+rVV10 can give a metal moments that are too large, or that the real one lacks, and can choose the wrong order."], "caution": "Some of these results are doubtful; see the notes after them.", "structure": {"cell": {"a": 3.421, "c": 20.361}, "sites": [["V", "1a", 0, 0, 0], ["V", "1a", 0, 0, 0.3587], ["V", "1b", "1/3", "2/3", 0.6696], ["Te", "1b", "1/3", "2/3", 0.0882], ["Te", "1b", "1/3", "2/3", 0.9118], ["Se", "1a", 0, 0, 0.593], ["Se", "1a", 0, 0, 0.7462], ["Se", "1b", "1/3", "2/3", 0.282], ["Se", "1b", "1/3", "2/3", 0.4353]], "relaxed_in": "r²SCAN+rVV10", "starting_structure": "a calculated one from the Alexandria database"}, "values": {"log_moment_slope_with_log_volume": 0.5, "hydrostatic_bulk_modulus_GPa": 30.6}, "ground_state": {"method": "r²SCAN+rVV10", "program": "dft", "energy_above_hull_meV_per_atom": 154, "magnetic_order": "antiferromagnetic", "kind_of_order_is_decided_in_this_method": false}, "notes_on_the_results": {"notes": ["With 2% less and more volume (steps of 0.02 in ln V), and the shape and atoms relaxed, in the same magnetic order, the pressure changes by +0.68 and −0.54 GPa, which is a bulk modulus of 30.6 GPa. Each 1% of volume changes a by 0.15% and c by 0.70%.", "The integral of the spin density's size, which is 0.55 μB per atom, changes by −1.04% when squeezed and by +0.94% when stretched, so d ln m/d ln V is 0.50.", "Its elastic constants didn't settle whether the structure is mechanically stable, and these results are for it with its symmetry kept.", "The remaining notes are on the crystal's structure and ground state.", "The magnetic order is undecided, since the lowest states are too close to rank with confidence."]}, "run_times": {"this_property": ["r²SCAN+rVV10 relaxation in a fixed cell, 7 runs (18 atoms, 225 k-points, spin-polarised): from 23 s (1 step) to 2.7 min (4 steps) on 16 vCPUs, summing to 10 min."]}}